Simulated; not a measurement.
{"formula": "Mn22CoC6", "space_group": "Fm-3m", "property": "Bader charges", "method": {"name": "r²SCAN, with Bader's analysis of the density", "program": "our DFT code", "known_error": "In our tests on over 100 crystals, our DFT code's and VASP's mean charges of an element differed by 0.01 e in the median, and by about 0.3 e at most, in perchlorates, where our DFT code's match a calculation with all the electrons."}, "notes": ["Sites are numbered by element in the order of the structure's list, and are given only where an element's atoms differ by 0.05 e or more.", "A range is over the atoms of one site, which the magnetic order or its distortion makes unlike.", "A Bader charge is not an oxidation state: in a salt it's usually smaller, and in an alloy it also counts how the atoms share the space.", "Our own script averages the atoms' charges, and gives any maximum of the density on a bond between two like atoms of a non-metal or metalloid to those atoms.", "Electrons between the atoms, as in an electride, count as an atom's unless the density has a maximum there.", "The remaining notes are on the crystal's structure and ground state.", "r²SCAN puts the magnetic metals Cr, Fe and Co too low in energy beside many of their compounds, so one that has been made can seem unstable, most of all where that element is among its competing phases.", "A non-collinear magnetic order, of which none was calculated, may be lower.", "r²SCAN can give a metal moments that are too large, or that the real one lacks, and can choose the wrong order.", "r²SCAN's large moments on Mn made several metals' volumes over 5% too large in our tests."], "caution": "The crystal's structure or ground state is in some doubt; see the notes after the results.", "structure": {"cell": {"a": 10.704}, "sites": [["Mn", "8c", 0.25, 0.25, 0.25], ["Mn", "32f", 0.3831, 0.3831, 0.3831], ["Mn", "48h", 0, 0.1681, 0.1681], ["Co", "4a", 0, 0, 0], ["C", "24e", 0.2826, 0, 0]], "relaxed_in": "r²SCAN", "starting_structure": "a calculated one from the Alexandria database"}, "values": {"mean_charges_e": {"Mn": 0.43, "Co": -0.4, "C": -1.52}, "charges_of_unlike_sites_e": {"Mn1": 0.34, "Mn2": {"from": 0.44, "to": 0.58}, "Mn3": {"from": 0.31, "to": 0.45}}, "mean_basin_volumes_Å3": {"Mn": 10.7, "Co": 12.0, "C": 9.7}}, "ground_state": {"method": "r²SCAN", "program": "our DFT code", "energy_above_hull_meV_per_atom": 99, "magnetic_order": "ferrimagnetic", "kind_of_order_is_decided_in_this_method": false}, "notes_on_the_results": {"notes": ["The remaining notes are on the crystal's structure and ground state.", "The magnetic order is undecided, since the lowest states are too close to rank with confidence.", "In its magnetic order, a distortion strains the crystal by up to 1.1% and shifts atoms by up to 0.09 Å, which is averaged out in the structure that is given."]}, "run_times": {"this_property": ["Our DFT code, r²SCAN single point with Bader charges (29 atoms, 432 k-points, spin-polarised): 23 min on 16 vCPUs (AMD EPYC)."]}}